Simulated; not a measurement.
{"formula": "Cs3Tl2NpCl9", "space_group": "P-3m1", "property": "magnetic ground state among collinear orders", "method": {"name": "r²SCAN+rVV10", "program": "dft", "known_error": "On compounds of Ce, Yb and the actinides in our tests, it told rightly whether a magnet has a net moment or is an antiferromagnet in 29 of 41, and gave moments to 30 of 43 that have no magnetic order."}, "notes": ["The moments are spins alone, and a site's is that within a sphere whose radius is about 0.4 of its atom's shortest bond.", "The values with spin–orbit coupling rest on a further run, with no atom moved and the spins started along c. All the others leave it out. A small change in an actinide's spin doesn't show that the coupling matters little.", "A partly filled 5f shell has several states in r²SCAN, and a calculation can end in one that is up to 0.1 eV per atom above the lowest, with another gap and another ranking of the magnetic orders.", "The moments on neptunium are the spins alone, without the orbital moment, which opposes the spin and is usually as large or larger. The real moments on neptunium, and their order, may be quite different, or they may vanish.", "r²SCAN puts the filled 5f levels of neptunium too high and the empty ones too low, so the real gap may be much wider than r²SCAN's, as it was by 1.5 to 2 eV in our tests of three dioxides.", "The nearest spins form triangles, whose three spins can't all be opposed. So a non-collinear order, which this search leaves out, may be lower."], "caution": "Some of these results are doubtful; see the notes after them.", "values": {"magnetic_order": "antiferromagnetic", "kind_of_order_is_decided_in_this_method": true, "net_moment_μB_per_formula_unit": 0.0, "site_moments_μB": {"Np": [2.89, -2.89]}, "with_spin_orbit": {"sizes_of_spin_moments_μB": {"Np": 2.74}}, "without_it_on_the_same_k_points": {"sizes_of_spin_moments_μB": {"Np": 2.89}}, "list_of_orders": [{"order": "the ground state's order (spins opposed in 2/3 of the Np–Np pairs at 8.15 Å and none at 9.89 Å)", "energy_meV_per_magnetic_atom": -1.3}, {"order": "spins opposed in 2/3 of the Np–Np pairs at 8.15 Å and all at 9.89 Å", "energy_meV_per_magnetic_atom": -1.1}, {"order": "spins opposed in 1/3 of the Np–Np pairs at 8.15 Å and none at 9.89 Å", "energy_meV_per_magnetic_atom": -0.7}, {"order": "parallel spins", "energy_meV_per_magnetic_atom": 0}]}, "structure": {"cell": {"a": 8.147, "c": 9.894}, "sites": [["Cs", "1a", 0, 0, 0], ["Cs", "2d", "1/3", "2/3", 0.2684], ["Tl", "2d", "1/3", "2/3", 0.8279], ["Np", "1b", 0, 0, 0.5], ["Cl", "3e", 0.5, 0, 0], ["Cl", "6i", 0.1483, 0.8517, 0.6559]], "relaxed_in": "r²SCAN+rVV10", "starting_structure": "a calculated one from the Alexandria database"}, "ground_state": {"method": "r²SCAN+rVV10", "program": "dft", "energy_above_hull_meV_per_atom": 82}, "notes_on_the_results": {"notes": ["By their coarse meshes of k-points, the list's energies can be several meV off.", "Spins are opposed in 2/3 of the Np–Np pairs at 8.15 Å and in none at 9.89 Å. The spins form alternating (100) layers, 7.1 Å apart. With its spins parallel, the net moment is 3.00 μB per formula unit, which counts the spin outside the spheres too.", "This is the lowest state found from six collinear starts. The list's distances and energies, per Np, are from rougher runs with fewer k-points, on the structure relaxed from parallel spins. With the full k-points, and relaxed only where that promised a gain, this state lies 1.3 meV per Np below parallel spins. Relaxing this order promised next to no gain, so its structure is the one to which the parallel start relaxed. The list leaves out further states, from +578 up.", "The ground state's band edges weren't searched for again with spin–orbit coupling, so its gap with that may be too wide."]}}